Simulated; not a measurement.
{"formula": "Y5Au4Zn", "space_group": "P4/mmm", "property": "plasma frequency and Fermi velocity", "method": {"name": "r²SCAN", "program": "The DFT code and BoltzTraP2 26.3.1", "known_error": "In our tests on 28 metals, its plasma frequencies missed the measured ones by 13% in the median and were mostly too high, most of all in the magnets Fe and FeSn, at 1.7 and 2.6 times the measured."}, "notes": ["BoltzTraP2 interpolated the bands from 255 irreducible k-points. The sums over the Fermi surface are at 300 K, without spin–orbit coupling. The plasma frequency is Drude's, unscreened. All electrons are taken to have one mean free path λ, which isn't calculated. Correlations that make electrons heavier are left out."], "values": {"plasma_frequency_eV": 4.52, "rms_fermi_velocity_1e5_m_per_s": 5.75, "resistivity_times_mean_free_path_1e-16_ohm_m2": 14.5, "lowest_plasma_frequency_eV": 3.84, "highest_plasma_frequency_eV": 4.83, "resistivity_times_mean_free_path_along_best_axis_1e-16_ohm_m2": 12.5, "resistivity_times_mean_free_path_along_worst_axis_1e-16_ohm_m2": 21.0}, "structure": {"cell": {"a": 3.594, "c": 17.764}, "sites": [["Y", "1a", 0, 0, 0], ["Y", "2g", 0, 0, 0.2008], ["Y", "2g", 0, 0, 0.4011], ["Au", "2h", 0.5, 0.5, 0.1008], ["Au", "2h", 0.5, 0.5, 0.3036], ["Zn", "1d", 0.5, 0.5, 0.5]], "relaxed_in": "r²SCAN", "starting_structure": "a calculated one from the Alexandria database"}, "ground_state": {"method": "r²SCAN", "program": "dft", "energy_above_hull_meV_per_atom": 30, "magnetic_order": "none"}, "notes_on_the_results": {"notes": ["The plasma frequency is 4.83 eV in the ab plane and 3.84 along c, with a root mean square of 4.52. On their own k-mesh, these sums have 0.54 states per eV and atom at the Fermi level.", "The resistivity times λ is 12.5 × 10⁻¹⁶ Ω m² in the ab plane and 21.0 along c, with a harmonic mean of 14.5."]}, "run_times": {"this_property": ["r²SCAN single point with band energies (10 atoms, 256 k-points, bands at 45 k-points): 22 s on 4 vCPUs (AMD EPYC).", "r²SCAN single point with band energies, 4 runs (10 atoms, 256 k-points): from 11 s (bands at 108 k-points) to 18 s (bands at 320 k-points) on 16 vCPUs (AMD EPYC), summing to 55 s.", "BoltzTraP2, band interpolation and Boltzmann transport, 3 runs (10 atoms, 10 bands): from 4 s (45 irreducible k-points) to 6 s (255 irreducible k-points) on 4 vCPUs (AMD EPYC), summing to 16 s.", "Together these used 17 vCPU-minutes."]}}